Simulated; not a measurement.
{"formula": "VGe2", "space_group": "Fddd", "property": "a calculation that gave no result", "of": {"calculation": "the spins' linear response", "settings": {"transition": "Curie", "functional": "r2SCAN"}}, "method": {"name": "the spins' linear response, for the crystal as relaxed in r²SCAN", "program": "dft"}, "caution": "The crystal's structure or ground state is in some doubt; see the notes after the results.", "structure": {"origin_choice": 2, "cell": {"a": 5.055, "b": 8.804, "c": 16.947}, "sites": [["V", "16g", 0.125, 0.125, 0.2525], ["Ge", "16f", 0.125, 0.2934, 0.125], ["Ge", "16g", 0.125, 0.125, 0.5422]], "relaxed_in": "r²SCAN", "starting_structure": "a calculated one from the Alexandria database"}, "ground_state": {"method": "r²SCAN", "program": "dft", "energy_above_hull_meV_per_atom": 132, "magnetic_order": "ferromagnetic", "kind_of_order_is_decided_in_this_method": false}, "notes_on_the_results": {"notes": ["The calculation in r²SCAN gave no ordering temperature. In this calculation the moments die, so there is nothing to couple.", "The remaining notes are on the crystal's structure and ground state.", "Another structure of this formula, one from the Materials Project in space group P6_222, lies 37 meV per atom below the crystal.", "The magnetic order is undecided, since the lowest states are too close to rank with confidence. DFT often gives a metal weak moments that the real one lacks, so this one's may not be real."]}, "run_times": {"this_calculation": ["r²SCAN single point (12 atoms, 81 k-points, spin-polarised, light settings): 18 s on 4 vCPUs (Intel Xeon)."]}}